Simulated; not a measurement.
{"formula": "ScAlCO", "space_group": "P6_3mc", "property": "Seebeck coefficient against doping and temperature", "of": {"carriers": "holes"}, "method": {"name": "Boltzmann equation at a constant relaxation time, on r²SCAN's bands with spin–orbit coupling", "program": "The DFT code and BoltzTraP2 26.3.1", "known_error": "In our only tests with gaps over 1 eV in r²SCAN, on three oxides and TiCoSb, whose gaps reach 2.2 eV, it fell short of all 14 measured coefficients, typically by a third. Our checks add no k-points between the lines that a note describes, so a value can occasionally be off by several times what they show, above all where many bands cross near an edge, as in a supercell."}, "notes": ["Each mass is that of one parabolic band with as many holes and the same conductivity or Seebeck coefficient.", "The values without an axis are for grains of all orientations side by side.", "While one sign of carrier conducts, the coefficient depends on how the relaxation time changes with energy, and not on its length. The second set of values has scattering in proportion to the density of states, which in doped crystals missed measurements by more, nearly always falling short, and sometimes had the wrong sign.", "The highest power factor is sought among the dopings of 10¹⁷ to 10²¹ per cm³ that give the coefficient the carriers' own sign, and leave the Fermi level within 0.5 eV of the gap.", "Doping only moves the Fermi level in the static crystal's bands, which is crude at 10²¹ per cm³. Phonon drag and polarons are left out, and whether the crystal can be so doped or so heated isn't calculated.", "The remaining notes are on the crystal's structure and ground state.", "The gap in r²SCAN is typically 20 to 30% too narrow, by our tests."], "structure": {"cell": {"a": 3.245, "c": 10.177}, "sites": [["Sc", "2b", "1/3", "2/3", 0], ["Al", "2a", 0, 0, 0.2167], ["C", "2b", "1/3", "2/3", 0.6381], ["O", "2a", 0, 0, 0.3932]], "relaxed_in": "r²SCAN", "starting_structure": "a calculated one from the Materials Project"}, "values": {"net_doping_per_cm3": [1e+18, 1e+19, 1e+20, 1e+21], "seebeck_coefficient_microvolt_per_K": {"300 K": [575, 378, 189, 63], "600 K": [669, 471, 277, 110], "900 K": [720, 523, 327, 144]}, "seebeck_coefficient_with_scattering_by_density_of_states_microvolt_per_K": {"300 K": [522, 326, 144, 43], "600 K": [615, 417, 225, 83], "900 K": [671, 474, 280, 114]}, "seebeck_coefficient_by_axis_microvolt_per_K": {"a": {"300 K": [577, 379, 191, 65], "600 K": [672, 474, 279, 112], "900 K": [722, 526, 329, 146]}, "c": {"300 K": [554, 357, 166, null], "600 K": [629, 431, 235, 65], "900 K": [670, 474, 277, 96]}}, "conductivity_over_relaxation_time_1e18_per_ohm_m_s": {"300 K": [0.03, 0.3, 3.1, 29], "600 K": [0.03, 0.3, 3.0, 28], "900 K": [0.029, 0.29, 2.9, 28]}, "conductivity_over_relaxation_time_by_axis_1e18_per_ohm_m_s": {"a": {"300 K": [0.042, 0.42, 4.2, 41], "600 K": [0.042, 0.42, 4.2, 41], "900 K": [0.041, 0.41, 4.1, 40]}, "c": {"300 K": [0.0073, 0.072, 0.69, null], "600 K": [0.0056, 0.056, 0.53, 3.4], "900 K": [0.0044, 0.044, 0.42, 3.0]}}, "undoped_seebeck_coefficient_microvolt_per_K": {"900 K": -155}, "undoped_seebeck_coefficient_with_scattering_by_density_of_states_microvolt_per_K": {"900 K": -22}, "undoped_seebeck_coefficient_by_axis_microvolt_per_K": {"a": {"900 K": -148}, "c": {"900 K": -266}}, "undoped_conductivity_over_relaxation_time_1e18_per_ohm_m_s": {"900 K": 0.0016}, "undoped_conductivity_over_relaxation_time_by_axis_1e18_per_ohm_m_s": {"a": {"900 K": 0.0022}, "c": {"900 K": 0.00028}}, "undoped_carriers_of_each_sign_per_cm3": {"900 K": 2.4e+16}, "fermi_level_below_the_valence_band_top_eV": {"300 K": [-0.1, -0.04, 0.03, 0.18], "600 K": [-0.27, -0.15, -0.02, 0.17], "900 K": [-0.45, -0.27, -0.09, 0.15]}, "conductivity_mass_in_electron_masses": {"300 K": [0.93, 0.93, 0.92, 0.99], "600 K": [0.95, 0.95, 0.95, 0.99], "900 K": [0.98, 0.98, 0.98, 1.0]}, "seebeck_mass_in_electron_masses": {"300 K": [1.9, 1.9, 1.9, 2.2], "600 K": [1.9, 1.9, 2.0, 2.0], "900 K": [1.9, 1.9, 2.0, 1.9]}, "highest_power_factor_over_relaxation_time_1e10_W_per_m_K2_s": {"300 K": 12, "600 K": 35, "900 K": 58}, "doping_at_that_power_factor_per_cm3": {"300 K": 3e+20, "600 K": 7e+20, "900 K": 9e+20}, "seebeck_coefficient_at_that_power_factor_microvolt_per_K": {"300 K": 125, "600 K": 132, "900 K": 152}, "gap_of_these_bands_eV": 1.5}, "ground_state": {"method": "r²SCAN", "program": "dft", "energy_above_hull_meV_per_atom": 0, "magnetic_order": "none"}, "notes_on_the_results": {"notes": ["The bands have a gap of 1.50 eV, against a gap of 1.51 eV without spin–orbit coupling.", "Within 0.3 eV of their top, the valence bands have maxima at Γ (one valley, shared by 2 bands) and at A (one valley, shared by 2 bands, 0.10 eV lower). Valleys with a barrier of under 15 meV between them count as one. Where two bands cross, the interpolation can make the crossing look like a valley.", "The sums count the calculated bands' states within 1.2 eV of the band edges, with BoltzTraP2's limit on the Fermi function's argument (fd._FD_XMAX) set to 60. For the second set, our script finds the mean squared velocity at each energy in bins of 0.005 meV, on up to eight randomly shifted k-meshes.", "BoltzTraP2 interpolated the bands from 285 k-points that symmetry leaves distinct, and misses further points near the edges by about 2 meV. The crystal's lattice planes lie up to 10.2 Å apart, so each k-point near a band edge was put on a line of 16 across the zone, at right angles to those planes. As a check, the sums were repeated with lines of half as many, and with a Fourier series that is smoother from one line to the next, each time with other random shifts. That changes the given tables of Seebeck coefficients and conductivities by 5% or less, with a coefficient's size taken as at least 86 μV/K and at most 500. Any that it changes by over 5%, or doesn't give, is null, as is an axis's coefficient wherever its conductivity is. So is any mass or power factor that rests on one, or itself changes by over 10%, or whose best doping isn't settled.", "The undoped values hang on the gap, and the coefficient above all on the assumption that electrons and holes have the same relaxation time. At 900 K they hold only for a perfect crystal, since a real one's defects can outnumber so few carriers. At 300 and 600 K so few carriers cross the gap that they aren't given."]}, "run_times": {"this_property": ["r²SCAN+SOC single point with band energies, 3 runs (8 atoms, 147 k-points): from 7 s (bands at 57 k-points) to 12 s (bands at 97 k-points) on 16 vCPUs (AMD EPYC), summing to 26 s.", "r²SCAN+SOC single point with band energies (8 atoms, 147 k-points, bands at 128 k-points): 67 s on 4 vCPUs (Intel Xeon).", "BoltzTraP2, band interpolation and Boltzmann transport, 3 runs (8 atoms, 14 bands): from 18 s (285 irreducible k-points) to 19 s (205 irreducible k-points) on 4 vCPUs (AMD EPYC), summing to 55 s.", "BoltzTraP2, band interpolation and search for valleys (8 atoms, 14 bands, 163 irreducible k-points): 7 s on 4 vCPUs (AMD EPYC).", "Together these used 16 vCPU-minutes."]}}